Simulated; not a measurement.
{"material": "amorphous Al₅₄Si₂₆Hf₂₀ oxynitride with 28% N", "family": "amorphous high-κ oxides", "design": {"base": "Al", "second": "Si", "second_percent": 26, "third": "Hf", "third_percent": 20, "fourth": null, "fourth_percent": 0, "nitrogen": 28}, "nominal_atomic_percent": {"Al": 21.45, "Hf": 7.94, "N": 16.88, "O": 43.4, "Si": 10.33}, "method": "One cell of this glass, which learned potentials quenched from the melt and DFT then relaxed. One cell's values scatter about the glass's. Springs kept the hot anions from pairing. So fast a quench leaves more disorder than a real glass has, and the composition may really crystallise or unmix. VASP then calculated the cells in r²SCAN+rVV10 at one k-point, without spin. A cell counts as relaxed if no force is over 0.15 eV/Å. A learned potential proposes how the ions follow a strain or a field, and directions in which it slides are pinned. That can leave one cell's modulus a fifth too high. The moduli are Voigt's averages, an upper bound. Neighbours are counted within 1.32 times the cation's usual distance to its three nearest anions, and their means are over the cations. The mean bond length averages each kind of bond's median. The formation energy is from the elements' crystals and molecules, whose runs had their own cutoff and k-meshes, with no correction. The electrons' responses are plain r²SCAN's. The spectrum is of independent electrons on a finer mesh, with the empty bands raised by HSE06's shift. Tauc's line is fitted where α is 30,000 to 200,000 per cm, and no gap is given where it ends well below the cells' lowest transitions. The index is at 633 nm, from ε∞ in a finite field, with that spectrum's dispersion.", "check_against_measurements": {"summary": "Against measurements on dense films and bulk glasses of oxides and oxynitrides, this method's mean error, and its root-mean-square error in a change, were: density 1% low and 5% (45 cases); Young's modulus 18% low and 21% (29 cases); index 1% high and 3% (34 cases); dielectric constant κ 3% low and 37% (76 cases); Tauc gap 13% low and 23% (31 cases, and 1 with no value). Over amorphous materials of all sorts, they were 1% high and 2% for 50 bond lengths, and 1% high and 13% for 53 coordination numbers. No formation energy or thermal conductivity was compared.", "properties": {"density": {"bar": "met", "least_change_taken_as_resolved": "12%"}, "Young's modulus": {"bar": "missed, with an error in a change of 21% (23% among films), against a bar of 11% and 64% for predicting no change", "least_change_taken_as_resolved": "26%"}, "refractive index": {"bar": "missed, with an error in a change of 4.1% among films, against a bar of 3.5% and 19% for predicting no change", "least_change_taken_as_resolved": "7%"}, "dielectric constant κ": {"bar": "missed, with an error in a change of 37% (45% among films), against a bar of 15% and 90% for predicting no change", "least_change_taken_as_resolved": "57%"}, "Tauc gap": {"bar": "missed, with an error in a change of 23%, against a bar of 9% and 39% for predicting no change", "least_change_taken_as_resolved": "26%"}, "mean bond length": {"bar": "missed, with an error in a change of 2.7% among films, against a bar of 2% and 22% for predicting no change", "least_change_taken_as_resolved": "4%"}, "mean coordination number": {"bar": "missed, with an error in a change of 13% (15% among films), against a bar of 10% and 69% for predicting no change", "least_change_taken_as_resolved": "17%"}}}, "atoms_in_the_cell": {"Al": 21, "Hf": 8, "N": 17, "O": 42, "Si": 10}, "density_g_per_cm3": 4.402, "youngs_modulus_gpa": 142.944, "mean_coordination": 4.59, "mean_bond_length_angstrom": 1.877, "formation_energy_ev_per_atom": -2.599, "static_dielectric_constant": 9.799, "refractive_index": 1.844, "tauc_gap_ev": 4.623, "bulk_modulus_gpa": 113.377, "shear_modulus_gpa": 55.41, "electronic_dielectric_constant": 3.311, "hse06_gap_between_levels_at_gamma_ev": 4.207, "failures": [], "structure_from_the_learned_potential": {"cubic_cell_side_angstrom": 10.637, "positions_angstrom": {"Al": [[2.822, 1.124, 9.964], [6.538, 9.87, 1.811], [2.934, 4.006, 5.355], [9.03, 6.889, 1.307], [4.852, 6.965, 7.854], [7.08, 1.475, 6.346], [6.535, 10.238, 8.239], [8.563, 8.504, 9.887], [6.538, 5.817, 10.009], [8.468, 0.901, 10.521], [0.313, 5.194, 9.737], [3.512, 5.832, 0.189], [4.06, 6.519, 3.342], [2.041, 6.788, 5.701], [5.422, 1.322, 3.657], [0.608, 3.776, 4.076], [6.656, 2.837, 8.658], [5.754, 5.901, 4.986], [6.682, 8.64, 4.003], [7.478, 7.747, 6.993], [9.44, 10.318, 7.657]], "Hf": [[2.26, 1.104, 6.163], [3.864, 9.297, 4.457], [8.507, 3.827, 0.281], [9.55, 9.753, 2.114], [8.314, 1.885, 3.263], [9.545, 7.305, 4.816], [7.743, 4.879, 6.905], [3.519, 8.88, 0.733]], "N": [[1.565, 0.126, 4.374], [5.269, 7.593, 4.386], [7.971, 0.449, 1.658], [9.084, 8.524, 8.091], [5.23, 2.673, 2.365], [5.713, 10.119, 3.473], [2.44, 1.87, 1.877], [3.081, 6.709, 7.322], [7.825, 3.808, 2.403], [0.47, 6.633, 8.672], [8.988, 6.376, 6.727], [5.807, 1.234, 7.755], [9.225, 6.198, 3.087], [6.877, 1.846, 4.612], [9.744, 8.463, 0.646], [0.485, 7.653, 6.07], [6.196, 6.196, 6.844]], "O": [[5.385, 9.376, 0.61], [0.336, 0.479, 1.762], [2.745, 7.52, 4.25], [7.673, 8.552, 2.511], [4.107, 5.165, 4.795], [9.647, 2.221, 0.68], [9.501, 3.736, 4.446], [4.188, 1.98, 10.574], [2.832, 7.479, 9.977], [6.051, 8.546, 7.886], [3.037, 9.81, 2.501], [1.787, 2.732, 4.846], [9.747, 0.905, 9.013], [7.842, 8.341, 5.326], [9.556, 0.712, 4.197], [5.074, 3.574, 8.423], [1.226, 2.037, 10.232], [0.888, 2.109, 7.477], [6.433, 4.573, 0.588], [3.497, 10.118, 6.205], [1.504, 5.136, 5.012], [0.043, 10.459, 6.419], [4.943, 6.278, 9.565], [7.857, 0.015, 6.985], [3.744, 1.058, 4.118], [3.622, 6.917, 1.653], [3.154, 1.342, 8.254], [3.747, 2.725, 6.339], [0.385, 3.297, 2.377], [7.53, 4.681, 9.028], [10.214, 9.002, 3.929], [7.641, 10.09, 9.694], [2.542, 10.136, 10.313], [5.626, 5.46, 2.931], [10.157, 3.678, 9.201], [7.768, 2.873, 7.201], [7.467, 2.257, 10.059], [7.673, 7.049, 10.557], [7.365, 5.044, 4.821], [2.133, 5.194, 9.733], [3.64, 4.331, 1.095], [9.779, 5.431, 0.427]], "Si": [[4.419, 2.242, 7.779], [0.04, 10.35, 4.798], [10.218, 7.333, 7.468], [2.503, 0.659, 3.064], [6.096, 4.123, 2.153], [0.705, 2.03, 1.351], [2.155, 6.645, 8.739], [3.857, 2.744, 1.322], [0.191, 2.198, 8.89], [8.51, 4.78, 3.629]]}}, "structure_relaxed_by_dft": {"cubic_cell_side_angstrom": 10.631, "positions_angstrom": {"Al": [[2.808, 1.121, 9.963], [6.519, 9.89, 1.839], [2.944, 3.988, 5.336], [9.104, 6.851, 1.268], [4.849, 6.968, 7.839], [7.094, 1.465, 6.34], [6.536, 10.234, 8.246], [8.556, 8.503, 9.89], [6.541, 5.813, 9.994], [8.459, 0.902, 10.528], [0.344, 5.155, 9.713], [3.521, 5.833, 0.179], [4.053, 6.529, 3.332], [2.037, 6.785, 5.695], [5.411, 1.34, 3.672], [0.607, 3.781, 4.086], [6.662, 2.853, 8.642], [5.752, 5.918, 4.966], [6.667, 8.654, 4.031], [7.48, 7.718, 7.008], [9.443, 10.301, 7.666]], "Hf": [[2.252, 1.095, 6.164], [3.845, 9.304, 4.451], [8.499, 3.832, 0.247], [9.511, 9.717, 2.137], [8.34, 1.901, 3.265], [9.516, 7.287, 4.824], [7.734, 4.864, 6.864], [3.507, 8.875, 0.728]], "N": [[1.571, 0.088, 4.379], [5.252, 7.6, 4.371], [7.96, 0.469, 1.678], [9.09, 8.516, 8.101], [5.222, 2.675, 2.37], [5.695, 10.131, 3.509], [2.414, 1.871, 1.877], [3.08, 6.72, 7.301], [7.827, 3.82, 2.384], [0.479, 6.608, 8.662], [8.978, 6.368, 6.757], [5.805, 1.232, 7.744], [9.273, 6.21, 3.049], [6.89, 1.871, 4.603], [9.748, 8.464, 0.646], [0.473, 7.642, 6.064], [6.187, 6.185, 6.826]], "O": [[5.371, 9.394, 0.628], [0.297, 0.481, 1.803], [2.737, 7.518, 4.24], [7.661, 8.592, 2.551], [4.112, 5.15, 4.785], [9.636, 2.225, 0.68], [9.494, 3.766, 4.463], [4.177, 1.972, 10.579], [2.829, 7.472, 9.963], [6.062, 8.533, 7.893], [3.036, 9.811, 2.484], [1.78, 2.719, 4.842], [9.74, 0.893, 9.018], [7.822, 8.327, 5.346], [9.553, 0.717, 4.236], [5.067, 3.569, 8.419], [1.215, 2.03, 10.227], [0.883, 2.099, 7.47], [6.435, 4.568, 0.578], [3.502, 10.114, 6.215], [1.513, 5.124, 5.008], [0.065, 10.433, 6.438], [4.945, 6.279, 9.557], [7.863, 0.012, 6.993], [3.728, 1.059, 4.122], [3.622, 6.924, 1.645], [3.149, 1.34, 8.254], [3.737, 2.722, 6.337], [0.356, 3.294, 2.397], [7.518, 4.673, 8.999], [10.185, 8.987, 3.949], [7.643, 10.09, 9.696], [2.513, 10.125, 10.298], [5.624, 5.472, 2.923], [10.143, 3.664, 9.179], [7.776, 2.867, 7.188], [7.471, 2.259, 10.039], [7.7, 7.024, 10.542], [7.399, 5.13, 4.78], [2.159, 5.175, 9.705], [3.634, 4.339, 1.102], [9.813, 5.403, 0.407]], "Si": [[4.417, 2.233, 7.775], [0.042, 10.325, 4.814], [10.214, 7.322, 7.474], [2.483, 0.659, 3.064], [6.087, 4.129, 2.149], [0.679, 2.026, 1.357], [2.162, 6.639, 8.717], [3.845, 2.748, 1.33], [0.181, 2.183, 8.884], [8.529, 4.803, 3.583]]}}, "run_times": ["melt and quench on the learned potential PET-MAD-S 1.6 (with VASP's single points, to correct its pressure), 6 runs (98 to 103 atoms): 7,643 to 10,694 s each on 4 vCPUs (AMD EPYC).", "r²SCAN+rVV10 relaxation in VASP, 6 runs (98 to 103 atoms): 218 to 597 s each on 16 vCPUs (AMD EPYC, Intel Xeon).", "r²SCAN response to a field in VASP, 4 runs (98 to 103 atoms): 652 to 1,849 s each on 16 vCPUs (AMD EPYC, Intel Xeon).", "r²SCAN+rVV10 force constants in VASP, 4 runs (98 to 103 atoms): 373 to 553 s each on 16 vCPUs (AMD EPYC, Intel Xeon).", "r²SCAN+rVV10 elastic constants in VASP, 6 runs (98 to 103 atoms): 556 to 923 s each on 16 vCPUs (AMD EPYC, Intel Xeon).", "HSE06 levels in VASP, 4 runs (98 to 103 atoms): 104 to 179 s each on 16 vCPUs (AMD EPYC, Intel Xeon).", "r²SCAN optical spectrum in VASP, 4 runs (98 to 103 atoms): 537 to 687 s each on 16 vCPUs (AMD EPYC)."]}